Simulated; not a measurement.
{"formula": "TiFePd4", "space_group": "Cmmm", "property": "optical response and colour of a metal", "method": {"name": "r²SCAN", "program": "dft", "known_error": "In our tests on 21 metals, its reflectance near 633 nm missed the measured one by 4 percentage points in the median, but by 19 to 28 in copper, TiN and AuAl₂, and in an earlier test by 38 in VN."}, "notes": ["The spectrum is that of independent particles, without local fields or spin–orbit coupling. The free electrons' damping isn't calculated, but taken as 0.1 eV. The transitions between bands are smeared by 0.1 eV, and their lifetimes, which would smooth peaks and dips, are left out.", "A reflectance is a flat surface's at normal incidence, and the colour is that of its mirror reflection in daylight. They and ε are means over polarisations. The film is free-standing and has that mean ε, and the sunlight is AM1.5G. The sphere is far smaller than the wavelength, and a value for a range is a mean over photon energy.", "These are the figures of the magnetic order that is given, and can change much with that order. The plasma energy and colour can be far off if the moments are false.", "The lowest plasmon is taken as the first energy at which ε₁ rises through zero with an ε₂ under 2, or under 5 if that zero is sharp. The strongest peak of energy loss can lie far higher. Over 8 eV ε₁ often grazes zero, so the plasmon can be many eV wide, and another zero could have counted. Its energy hasn't been tested against measurement.", "The remaining notes are on the crystal's structure and ground state.", "r²SCAN puts the magnetic metals Cr, Fe and Co too low in energy beside many of their compounds, so one that has been made can seem unstable, most of all where that element is among its competing phases.", "r²SCAN can give a metal moments that are too large, or that the real one lacks, and can choose the wrong order."], "values": {"unscreened_plasma_energy_of_free_electrons_eV": 4.85, "least_unscreened_plasma_energy_over_polarisations_eV": 3.58, "polarisation_of_plasmon_and_onset": "along c", "lowest_plasmon_eV": 9.05, "interband_onset_eV": null, "reflectance_percent": {"450 nm": 64, "550 nm": 59, "633 nm": 61, "650 nm": 61}, "permittivity_at_633_nm": {"ε1": -2.0, "ε2": 29}, "interband_ε2": {"0.5 eV": 56, "0.75 eV": 43, "1 eV": 29, "1.25 eV": 27, "1.5 eV": 31, "2 eV": 27, "3 eV": 18, "5 eV": 6.2}, "plasmonic_quality_−ε1/ε2_at_633_nm": 0.07, "colour_CIELAB": {"L*": 81, "a*": 2, "b*": -4, "C*": 4}, "sunlight_absorbed_by_an_opaque_piece_percent": 37, "daylight_through_a_10_nm_film_percent": 16, "width_of_hyperbolic_range_eV": 0.0, "absorption_of_a_small_sphere_in_water_um2_per_um3": {"400 to 700 nm": 10, "700 to 1350 nm": 4.3}, "mean_interband_ε2_from_800_to_2500_nm": 35}, "structure": {"cell": {"a": 3.899, "b": 11.39, "c": 3.935}, "sites": [["Ti", "2a", 0, 0, 0], ["Fe", "2c", 0.5, 0, 0.5], ["Pd", "4i", 0, 0.3429, 0], ["Pd", "4j", 0, 0.1598, 0.5]], "relaxed_in": "r²SCAN", "starting_structure": "a calculated one from the Alexandria database"}, "ground_state": {"method": "r²SCAN", "program": "dft", "energy_above_hull_meV_per_atom": 73, "magnetic_order": "ferromagnetic"}, "notes_on_the_results": {"notes": ["The free electrons' plasma energy is 4.85 eV (5.3 along a, 3.6 along b and 5.5 along c). The plasmon is given for light polarised along c, where the crystal conducts best. That polarisation's ε₁ first rises through zero at 1.34 eV, but with an ε₂ of 26 that is too damped to count as a plasmon. The lowest zero that is sharp, or has little loss, is the plasmon at 9.05 eV.", "For light polarised along c, the ε₂ of the transitions between bands is already over 1 at 0.3 eV, the lowest energy that is looked at, so no onset is given. A clear window, in which it stays under 1 just above the plasmon, is looked for only where the plasmon lies under 5 eV.", "At 633 nm, by axis, ε is −3.5 + 31i along a, 0.23 + 29i along b and −2.9 + 26i along c. Depending on the polarisation, it reflects 62% along a, 60% along b and 60% along c, a contrast of 3 points by the unrounded values.", "The absorption of a small sphere of it in water has no strong, clear peak between 0.5 and 5 eV, but rises to 84 μm² per μm³ by 5 eV. The sphere's plasmon needs ε₁ near −3.5 and a small ε₂.", "From 1.62 eV to 2.57 eV, ε₁ is negative for one polarisation and positive for another, and that is the widest of several such stretches. But to count as hyperbolic it has to be larger in size than ε₂ in both, and no such range is 0.05 eV wide. Within that stretch it comes nearest at 2.36 eV, where ε is −4.9 + 28i along a, 5.2 + 29i along b and −2.1 + 25i along c."]}, "run_times": {"this_property": ["r²SCAN single point with independent-particle optics (6 atoms, 972 k-points, 111 bands, k·p interpolation between the k-points, spin-polarised): 2.7 min on 4 vCPUs (AMD EPYC)."]}}